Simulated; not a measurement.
{"formula": "CuAuSe4", "space_group": "P2/c", "property": "plasma frequency and Fermi velocity", "method": {"name": "r²SCAN", "program": "The DFT code and BoltzTraP2 26.3.1", "known_error": "In our tests on 28 metals, its plasma frequencies missed the measured ones by 13% in the median and were mostly too high, most of all in the magnets Fe and FeSn, at 1.7 and 2.6 times the measured."}, "notes": ["The remaining notes are on the crystal's structure and ground state.", "r²SCAN puts Cu's and Ag's filled d levels too high, so such a compound's gap is typically 0.6 to 1.1 eV too narrow, and can close."], "caution": "Some of these results are doubtful; see the notes after them.", "structure": {"cell": {"a": 8.059, "b": 4.344, "c": 9.111, "beta": 123.81}, "sites": [["Cu", "2e", 0, 0.0459, 0.25], ["Au", "2b", 0.5, 0.5, 0], ["Se", "4g", 0.1927, 0.4129, 0.1962], ["Se", "4g", 0.2863, 0.1119, 0.0321]], "relaxed_in": "r²SCAN", "starting_structure": "a calculated one from the Alexandria database"}, "values": {"plasma_frequency_eV": null, "rms_fermi_velocity_1e5_m_per_s": null, "resistivity_times_mean_free_path_1e-16_ohm_m2": null}, "ground_state": {"method": "r²SCAN", "program": "dft", "energy_above_hull_meV_per_atom": 0, "magnetic_order": "none"}, "notes_on_the_results": {"notes": ["BoltzTraP2 interpolated the bands from 4531 irreducible k-points. The sums over the Fermi surface are at 300 K, without spin–orbit coupling. The plasma frequency is Drude's, unscreened. All electrons are taken to have one mean free path λ, which isn't calculated. Correlations that make electrons heavier are left out. The figures below failed a check, so they are only a guide, and aren't given as values.", "The plasma frequency is 0.37 eV at 17° from a, 0.33 at 17° from the normal to the ab plane and 0.23 along b, with a root mean square of 0.32. The root-mean-square velocity is 2.43 × 10⁵ m/s. On their own k-mesh, these sums have 0.014 states per eV and atom at the Fermi level.", "The resistivity times λ is 947 × 10⁻¹⁶ Ω m² at 14° from the normal to the bc plane, 1200 at 14° from c and 2100 along b, with a harmonic mean of 1300. A product of over 999 isn't given as a value, since it is only rough, and the k-mesh's noise can make it far too low.", "With under 0.02 states per eV and atom at the Fermi level the sums are unsure, since the k-meshes may miss or misjudge such small pockets of carriers."]}, "run_times": {"this_property": ["r²SCAN single point with band energies, 13 runs (12 atoms, 105 k-points): from 11 s (bands at 91 k-points) to 81 s (bands at 1,133 k-points) on 16 vCPUs, summing to 8.6 min.", "BoltzTraP2, band interpolation and Boltzmann transport, 4 runs (12 atoms, 4 bands): from 3 s (91 irreducible k-points) to 12 s (1,616 irreducible k-points) on 4 vCPUs (AMD EPYC), summing to 21 s.", "BoltzTraP2, band interpolation and Boltzmann transport (12 atoms, 4 bands, 4,531 irreducible k-points): 52 s on 32 vCPUs (AMD EPYC).", "Together these used 2.8 vCPU-hours."]}}